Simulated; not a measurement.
{"formula": "BaPtIn", "space_group": "C2/m", "property": "relaxed structure and formation energy", "method": {"name": "r²SCAN", "program": "our DFT code", "known_error": "On alloys and other crystals with few anions or none in our tests, it missed measured formation enthalpies by 0.05 eV per atom and volumes by 1.5% on average. Its competing phases and elements may have used any of our builds. Put on one zero, their energies agreed within 0.13 meV per atom in nine of ten, but about one magnetic run in fifty ended in another state."}, "notes": ["A learned potential took the relaxation's first steps, and DFT finished it. No distortion of lower symmetry was looked for, except any that an order of spins or orbitals brings, so the crystal may be unstable against one.", "The values with spin–orbit coupling rest on a further run, with no atom moved. All the others leave it out. In our tests on six compounds, our DFT code and VASP differed by 0.01 eV per atom on average in the coupling's effect on the formation energy.", "The hull is built from a list of measured and predicted phases of these elements, in the same method. Most of those were relaxed by a learned potential and then loosely by DFT, which in a few left the potential's cell as it was.", "In our tests the cohesive energies of 22 transition metals missed by 0.4 eV per atom on average, and a compound carries its elements' errors in proportion.", "The states at the Fermi level are averaged over about 0.1 eV.", "The formation energy is relative to bcc Ba, fcc Pt and tetragonal In."], "values": {"formation_energy_eV_per_atom": -0.808, "energy_above_hull_meV_per_atom": 18, "cohesive_energy_eV_per_atom": 4.18, "band_gap_eV": 0.0, "states_at_fermi_level_per_eV_per_atom": 0.63, "unenhanced_sommerfeld_coefficient_mJ_per_K2_per_mol_of_atoms": 1.49, "density_g_per_cm3": 8.46, "volume_Å3_per_atom": 29.25, "magnetic_order": "none", "formation_energy_with_spin_orbit_eV_per_atom": -0.782, "band_gap_with_spin_orbit_eV": 0.0, "states_at_fermi_level_with_spin_orbit_per_eV_per_atom": 0.61, "dimensions_of_bonding": 3, "is_polar": false, "nearest_neighbours_Å": {"Pt–In": 2.7, "Ba–Pt": 3.07}, "neighbours": {"Ba": "4 Pt (1 at 3.07, 1 at 3.30 and 2 at 3.50 Å) and 7 In at 3.66 to 3.87 Å", "Pt": "3 In (2 at 2.70 and 1 at 2.82 Å), 2 Pt at 2.92 Å and 4 Ba (1 at 3.07, 1 at 3.30 and 2 at 3.50 Å)", "In": "3 Pt (2 at 2.70 and 1 at 2.82 Å), 1 In at 3.47 Å and 7 Ba at 3.66 to 3.87 Å"}, "lowest_mixture_of_other_formulas": [{"formula": "Ba3Pt4In4", "space_group": "Immm", "share_of_atoms": 0.458, "formation_energy_eV_per_atom": -0.833, "structure_is_from": "OQMD"}, {"formula": "Ba2Pt2In", "space_group": "C2/c", "share_of_atoms": 0.417, "formation_energy_eV_per_atom": -0.847, "structure_is_by_analogy": true}, {"formula": "BaIn2", "space_group": "Imma", "share_of_atoms": 0.125, "formation_energy_eV_per_atom": -0.655, "structure_is_from": "the Materials Project"}], "energy_above_that_mixture_meV_per_atom": 9}, "structure": {"cell": {"a": 12.663, "b": 4.665, "c": 6.014, "beta": 98.89}, "sites": [["Ba", "4i", 0.1232, 0, 0.3245], ["Pt", "4i", 0.2068, 0, 0.8715], ["In", "4i", 0.4016, 0, 0.1718]], "relaxed_in": "r²SCAN", "before_relaxation": {"source": "a calculated one from the Alexandria database", "space_group": "C2/m", "cell": {"a": 12.839, "b": 4.705, "c": 6.057, "beta": 100.01}, "sites": [["Ba", "4i", 0.1217, 0, 0.3203], ["Pt", "4i", 0.2087, 0, 0.8689], ["In", "4i", 0.4009, 0, 0.1845]]}}, "notes_on_the_results": {"notes": ["The crystal lies 18 meV per atom above another structure of this formula, one from Alexandria in space group P2_13. That structure has a formation energy of −0.826 eV per atom and 31.2 Å³ per atom, and is listed with 12 atoms in its primitive cell. On its own mesh of k-points, that structure's gap is zero in r²SCAN.", "No lower state came from starting with parallel spins."]}, "run_times": {"relaxation_and_ground_state": ["The learned potential PET-MAD, first guess at the structure, which DFT may not use (6 atoms): 16 s on 4 vCPUs (AMD EPYC).", "Our DFT code, r²SCAN single point, 5 runs (6 atoms): from 12 s (192 k-points, light settings) to 33 s (576 k-points) on 4 vCPUs (Intel Xeon), summing to 2.0 min.", "Our DFT code, r²SCAN relaxation (6 atoms, 240 k-points, 6 steps): 17 s on 16 vCPUs (Intel Xeon).", "Our DFT code, r²SCAN single point with band energies (6 atoms, 288 k-points, bands at 341 k-points): 11 s on 16 vCPUs (AMD EPYC).", "Our DFT code, r²SCAN single point with density of states (6 atoms, 135 k-points, 1,080-point k-mesh for the density of states): 19 s on 16 vCPUs (Intel Xeon).", "Our DFT code, r²SCAN+SOC single point with density of states (6 atoms, 135 k-points, 1,080-point k-mesh for the density of states): 29 s on 16 vCPUs (Intel Xeon).", "Together these used 29 vCPU-minutes."]}}